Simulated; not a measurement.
{"formula": "Mn2NiZnN", "space_group": "P4/mmm", "property": "magnetic ground state among collinear orders", "method": {"name": "r²SCAN", "program": "dft", "known_error": "On metals of V to Ni other than oxides and halides in our tests, it told rightly whether a magnet has a net moment or is an antiferromagnet in 82 of 96, made strong magnets' net moments 14% too large on average, and gave moments to 13 of 22 that have no magnetic order. Its competing phases and elements may have used any of our builds. Put on one zero, their energies agreed within 0.13 meV per atom in nine of ten, but about one magnetic run in fifty ended in another state."}, "notes": ["The moments are spins alone, and a site's is that within a sphere whose radius is about 0.4 of its atom's shortest bond.", "Plain r²SCAN's moments in the antiferromagnetic metals that we tested were about right where the measured ones are large, but 1 to 2 μB too high where those are about 2 μB or less. Plain r²SCAN also gives moments, small or large, to many metals that have no magnetic order."], "caution": "Some of these results are doubtful; see the notes after them.", "values": {"magnetic_order": "antiferromagnetic", "kind_of_order_is_decided_in_this_method": true, "net_moment_μB_per_formula_unit": 0.0, "site_moments_μB": {"Mn": [2.99, -2.99], "Zn": [0.09, -0.09, 0.0]}, "list_of_orders": [{"order": "the ground state's order (spins opposed in half of the Mn–Mn pairs at 2.78 Å, none at 3.78 Å, none of the other Mn–Mn pairs at 3.93 Å and all of the bridged Mn–Mn pairs at 3.93 Å)", "energy_meV_per_magnetic_atom": -36}, {"order": "spins opposed in all of the Mn–Mn pairs at 2.78 Å, all at 3.78 Å, none of the other Mn–Mn pairs at 3.93 Å and none of the bridged Mn–Mn pairs at 3.93 Å", "energy_meV_per_magnetic_atom": -17.2}, {"order": "parallel spins", "energy_meV_per_magnetic_atom": 0}]}, "structure": {"cell": {"a": 3.894, "c": 3.827}, "sites": [["Mn", "2e", 0, 0.5, 0.5], ["Ni", "1a", 0, 0, 0], ["Zn", "1c", 0.5, 0.5, 0], ["N", "1b", 0, 0, 0.5]], "relaxed_in": "r²SCAN", "starting_structure": "a calculated one from the Alexandria database"}, "ground_state": {"method": "r²SCAN", "program": "dft", "energy_above_hull_meV_per_atom": 90}, "notes_on_the_results": {"notes": ["By their coarse meshes of k-points, the list's energies can be several meV off.", "Spins are opposed in half of the Mn–Mn pairs at 2.75 Å and in none at 3.83 Å. The pairs that N bridges at over 140° are Mn–N–Mn at 3.89 Å (180°), all opposed.", "This is the lowest state found from eight collinear starts. The list's distances and energies, per Mn, are from rougher runs with fewer k-points, on the structure relaxed from parallel spins. With the two compared states relaxed and with the full k-points, this state lies 43 meV per Mn below parallel spins. The list leaves out further states, from +8.9 up.", "In its magnetic order, a distortion shifts atoms by up to 0.02 Å, which is averaged out in the structure that is given."]}}